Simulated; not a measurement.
{"formula": "LaCeAg2Sb4", "space_group": "P4mm", "property": "magnetic ground state among collinear orders", "method": {"name": "r²SCAN+rVV10", "program": "dft", "known_error": "On compounds of Ce, Yb and the actinides in our tests, it told rightly whether a magnet has a net moment or is an antiferromagnet in 29 of 41, and gave moments to 30 of 43 that have no magnetic order. Its competing phases and elements may have used any of our builds. Put on one zero, their energies agreed within 0.13 meV per atom in nine of ten, but about one magnetic run in fifty ended in another state."}, "notes": ["The moments are spins alone, and a site's is that within a sphere whose radius is about 0.4 of its atom's shortest bond.", "The values with spin–orbit coupling rest on a further run, with no atom moved and the spins started along c. All the others leave it out. A small change in Ce's spin doesn't show that the coupling matters little.", "The polarisation is averaged over about 0.1 eV.", "r²SCAN leaves the 4f electron of trivalent Ce at the Fermi level, which can make an insulator a metal. A partly filled 4f shell has several states in r²SCAN, and a calculation can end in one that is up to 0.1 eV per atom above the lowest.", "r²SCAN+rVV10 can give a metal moments that are too large, or that the real one lacks, and can choose the wrong order.", "The moment on Ce is the spin alone, without the orbital moment, which opposes the spin and is usually larger."], "caution": "Some of these results are doubtful; see the notes after them.", "structure": {"cell": {"a": 4.382, "c": 10.779}, "sites": [["La", "1a", 0, 0, 0], ["Ce", "1b", 0.5, 0.5, 0.4747], ["Ag", "2c", 0.5, 0, 0.7333], ["Sb", "1a", 0, 0, 0.5604], ["Sb", "1b", 0.5, 0.5, 0.9038], ["Sb", "2c", 0.5, 0, 0.2413]], "relaxed_in": "r²SCAN+rVV10", "starting_structure": "a calculated one from the Open Quantum Materials Database"}, "values": {"magnetic_order": "ferromagnetic", "kind_of_order_is_decided_in_this_method": false, "net_moment_μB_per_formula_unit": 0.77, "magnetisation_T": 0.043, "site_moments_μB": {"Ce": 0.87}, "spin_polarisation_at_fermi_level_percent": 43, "with_spin_orbit": {"sizes_of_spin_moments_μB": {"Ce": 0.83}, "net_spin_moment_μB_per_formula_unit": 0.73}, "without_it_on_the_same_k_points": {"sizes_of_spin_moments_μB": {"Ce": 0.85}, "net_spin_moment_μB_per_formula_unit": 0.74}, "list_of_orders": [{"order": "spins opposed in all of the Ce–Ce pairs at 4.38 Å and all at 10.78 Å", "energy_meV_per_magnetic_atom": -64}, {"order": "spins opposed in half of the Ce–Ce pairs at 4.38 Å and all at 10.78 Å", "energy_meV_per_magnetic_atom": -14.9}, {"order": "spins opposed in half of the Ce–Ce pairs at 4.38 Å and none at 10.78 Å", "energy_meV_per_magnetic_atom": -14.0}, {"order": "parallel spins", "energy_meV_per_magnetic_atom": 0}]}, "ground_state": {"method": "r²SCAN+rVV10", "program": "dft", "energy_above_hull_meV_per_atom": 0}, "notes_on_the_results": {"notes": ["By their coarse meshes of k-points, the list's energies can be several meV off.", "The magnetic order is undecided, since the lowest states are too close to rank with confidence. One of them has opposed spins and no net moment, and the values are for another.", "This is the lowest state found from seven collinear starts. The list's distances and energies, per Ce, are from rougher runs with fewer k-points, on the structure relaxed from parallel spins. With the two compared states relaxed and with the full k-points, the best other state lies 1.6 meV per Ce higher. The list leaves out further states, from +0.4 up.", "The rougher runs and the final ones disagree by far more than their k-points explain, so they probably reached different fillings of the orbitals. So the differences from parallel spins in the list aren't couplings of the spins, and the order is in doubt."]}}